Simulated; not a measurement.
{"formula": "Ce2Th3O9", "space_group": "I-4m2", "property": "refractive index and optical absorption", "method": {"name": "r²SCAN+U by independent particles, moved to HSE06's gap, without excitons, local fields, phonons or spin–orbit coupling", "program": "dft", "known_error": "We have no test on magnets, and in our tests on 54 other crystals with direct gaps over 1.2 eV, it missed the refractive index measured below the gap by 3% on average."}, "notes": ["Spin–orbit coupling, which is left out, splits a partly filled f shell, and may change the gap and this spectrum markedly.", "The onsets share the error of HSE06's gap. We have no test on such magnets, and in our tests on 44 magnetic insulators of 3d metals HSE06 missed the measured gap by 0.7 eV on average.", "The remaining notes are on the crystal's structure and ground state.", "In our tests on UO₂, CeO₂ and CeF₃, the gap in r²SCAN+U was about 1 to 3 eV too narrow (against the measured gaps in Chen and Kaltsoyannis, J. Phys. Chem. C 126, 11426, 2022; Lukens et al., Chemical Science, 2023; and Itoh et al., Journal of Luminescence, 2009).", "r²SCAN+U can choose the wrong magnetic order, or give one to a crystal that really has none."], "caution": "Some of these results are doubtful; see the notes after them.", "structure": {"cell": {"a": 3.965, "c": 28.11}, "sites": [["Ce", "4e", 0, 0, 0.1951], ["Th", "2a", 0, 0, 0], ["Th", "4e", 0, 0, 0.4002], ["O", "2c", 0, 0.5, 0.25], ["O", "4f", 0, 0.5, 0.0469], ["O", "4f", 0, 0.5, 0.1449], ["O", "4f", 0, 0.5, 0.5529], ["O", "4f", 0, 0.5, 0.6548]], "relaxed_in": "r²SCAN+U (U = 1 eV on Ce)", "starting_structure": "a calculated one from the Alexandria database"}, "values": {"refractive_index_at_long_wavelengths": 2.07, "electronic_permittivity": 4.28, "refractive_index_at_589_nm": 2.32, "refractive_index_at_589_nm_by_polarisation": {"across c": 2.33, "along c": 2.32}, "birefringence_at_long_wavelengths": 0.074, "birefringence_at_589_nm": 0.411, "abbe_number": null, "onset_of_direct_absorption_at_1_per_μm_eV": 1.98, "onset_above_band_gap_eV": 0.03, "onset_of_direct_absorption_at_10_per_μm_eV": 2.37, "direct_absorption_at_589_nm_per_μm": 2.7, "efficiency_of_an_ideal_solar_cell_0.5_μm_thick_by_direct_absorption_percent": 17.0}, "ground_state": {"method": "r²SCAN+U", "program": "dft", "energy_above_hull_meV_per_atom": 45, "magnetic_order": "ferromagnetic", "kind_of_order_is_decided_in_this_method": false}, "notes_on_the_results": {"notes": ["Every transition is moved up by 1.28 eV, which makes the least direct gap 1.96 eV, as in HSE06. That is also its band gap, to within 0.02 eV.", "The transition across r²SCAN+U's least direct gap, at Γ, is weak: its Kane energy 2|p|²/m is 0.03 eV, as a mean over polarisations (0.03 across c and 0.04 along c). No transition at that point up to 3.0 eV higher has a mean Kane energy of 1 eV.", "Some polarisation reaches 1 per μm at 1.96 eV, and at 2.30 eV all of them do, a spread of 0.34 eV.", "Up to 9 eV, the mean ε₂, smoothed by 0.1 eV, has peaks of 1.5 at 2.4 eV and 0.22 at 3.8 eV.", "Light of 589 nm lies above the direct gap, so the index there is the real part of a complex one, which we haven't tested and which can change fast with the wavelength. The mean index doesn't rise from 656 nm to 486, where it is 2.20 and 1.98, so it has no Abbe number.", "Sunlight (AM1.5G) offers 15.7 mA/cm² above the band gap of 1.95 eV, of which a film 500 nm thick on a mirror, with no reflection at its front, absorbs 11.2. With only the radiative loss of a perfect absorber with that gap, a film's efficiency would be 17.0%. That is as uncertain as the absorption near the edge.", "The shift exceeds the gap that it corrects, so the strength of the absorption near the edge is uncertain. Where that absorption is strong, the index is uncertain too, even at long wavelengths. In a magnet one shift for all transitions is crude, and those within an ion's own shell, which colour many such crystals, are missing. Its magnetic order, with its orbitals, has less symmetry than the given structure, and so adds to any difference between polarisations. Domains, or warmth, would average that part out. r²SCAN+U misplaces the f levels of Ce, so the transitions from or to them are unreliable.", "The order of its spins splits polarisations that the given structure makes alike, so the spread of the onsets is unsure, and the birefringence may owe something to that order.", "The remaining notes are on the crystal's structure and ground state.", "The magnetic order is undecided, since the lowest states are too close to rank with confidence."]}, "run_times": {"this_property": ["HSE06 single point with band energies (14 atoms, 48 k-points, bands at 4 k-points, spin-polarised): 46 min on 16 vCPUs (Intel Xeon).", "r²SCAN+U single point with independent-particle optics, 2 runs (14 atoms, 192 k-points, spin-polarised): 4.2 min (1 k-point for the optics, 79 empty bands) and 19 min (106 empty bands, k·p interpolation between the k-points) on 16 vCPUs (Intel Xeon).", "Together these used 18 vCPU-hours."]}}